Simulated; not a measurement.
{"material": "amorphous SiO₂/largely crystalline HfO₂ with an oxide layer of 75% Mg and 25% W", "family": "dipole layers between amorphous silica and largely crystalline hafnia", "design": {"dopant": "Mg", "codopant": "W", "share": 25}, "added_cations_1e14_per_cm2": {"Mg": 5.44, "W": 1.81}, "method": "Learned potentials made this structure. NEP89 quenched the two films, and PET-MAD relaxed them, and then, with every mass set to 25 u, melted the middle of the stack at 5000 K, held it at 3200 K for 4.5 ps, cooled it to 1400 K in 9 ps and then to 100 K, and relaxed it. r²SCAN at 500 eV (PAW, Γ point, dipole correction) then relaxed it for up to 12 steps, towards 0.12 eV/Å. Atoms tagged 0 stayed where the potentials put them, and those tagged 2 moved as one body. The undoped stacks' and crystalline oxides' values were calculated beforehand in the DFT code, with the same PAW files. A threshold shift is the vacuum step of a blank, which is the same stack with a layer of HfO₂, less this stack's.", "check_against_measurements": "This method missed its check: for six elements, differences between mean shifts were 0.32 V off, where 0.25 was allowed and predicting no change gives 0.44. That supports a large change's direction, and not its size. The other quantities are unchecked. No measured shift was compared for W.", "limits": "There is no silicon channel, gate metal or fixed charge, and the layer was put at the interface by hand. The potentials have no explicit long-range electrostatics. PET-MAD's energies favour large dipoles more than r²SCAN's do, so it probably exaggerates differences between layers. The slab's free faces can set its gap. The melt's height is fixed by an assumed volume for each oxide, which the added thickness mostly repeats.", "note": "This is one small glass. Its step scatters from glass to glass by 0.6 to 1.2 V, depending on the layer, so only the mean of many is a prediction. A state's shares are as the DFT code divides it among the atoms, and another division would give other shares.", "zero_of_the_shifts": "The blank only adds HfO₂ to HfO₂, which should shift nothing, yet its vacuum step lies 0.26 ± 0.05 V from that of the stack with no layer, for an unknown cause. So the zero of these shifts is unsure by about that much, and those from the blank were mostly more negative than the measured ones. This layer's mean shift is negative from the blank and positive from the stack with no layer, so the calculation doesn't show which way it moves a threshold.", "threshold_shift_of_all_cells_V": {"mean": -0.252, "standard_error": 0.067, "cells": 127, "mean_from_the_stack_with_no_layer": 0.016}, "r2SCAN": {"vacuum_step_hafnia_less_silica_eV": -0.323, "slab_gap_eV": 3.116, "highest_filled_state_shares": {"O": 0.95, "Si": 0.0, "Hf": 0.05, "Mg": 0.0, "W": 0.0}, "lowest_empty_state_shares": {"O": 0.4, "Si": 0.0, "Hf": 0.03, "Mg": 0.01, "W": 0.55}, "threshold_shift_V": -0.451, "largest_force_left_eV_per_angstrom": 0.12, "dopants": {"Mg": {"effective_coordination_number": 4.07, "oxygen_bond_angstrom": 1.987, "share_of_its_oxygens_on_Si": 0.65, "share_of_its_oxygens_on_Hf": 0.3}, "W": {"effective_coordination_number": 4.07, "oxygen_bond_angstrom": 1.792, "share_of_its_oxygens_on_Si": 0.0, "share_of_its_oxygens_on_Hf": 0.5}}, "Si_O_Si_bridges": 42, "oxygens_on_one_Si": 12, "O_O_bonds": 0}, "structure_from_the_learned_potentials": {"cell_angstrom": [10.5, 10.5, 29.0], "elements": "O O O O O O Si O O O O Si O Si O O O O O O Si Si O O O Si O O Si Si O O Si O O O Si Si O O O Si O Si O Si O O O O O Si Si Si O O Si Si O Si O Si O Si O O O Si O O O Si O O O Hf O O O Hf Hf Hf O O O Hf Hf O O O O O O O O O O O Hf O O Hf O Hf O Hf O O Hf Hf O O Hf O O Hf Hf Hf O O O O O Hf Hf Hf O O O O O O Hf O O O Hf Hf O O Hf Hf O O O O O O O O Mg Mg O Mg W O Mg W O Mg O O Mg O", "tags": "10001101011011010100010001101011110100110100101110011000110110110010001012112222121121221212222111111221211221212112211222212111121221121112221211111111111111111111", "positions_angstrom": [[5.374, 6.491, 11.601], [0.661, 9.747, 8.283], [6.392, 0.08, 6.018], [7.056, 6.276, 7.908], [8.578, 10.44, 14.246], [6.53, 4.707, 9.884], [3.548, 4.322, 8.53], [3.104, 0.713, 12.798], [1.014, 5.761, 5.66], [2.251, 8.378, 9.941], [2.326, 6.292, 11.79], [2.032, 4.522, 5.959], [8.302, 8.791, 10.312], [6.95, 9.532, 10.007], [0.21, 8.219, 6.165], [8.811, 2.191, 9.594], [8.786, 9.761, 7.008], [3.922, 5.26, 9.79], [6.623, 9.384, 8.432], [3.448, 2.837, 9.177], [7.683, 5.137, 8.839], [5.577, 8.03, 12.128], [4.848, 4.446, 7.561], [6.923, 8.059, 6.083], [3.56, 4.6, 5.307], [10.434, 6.034, 9.621], [5.053, 3.912, 11.884], [0.083, 6.417, 8.072], [1.749, 9.872, 9.484], [8.781, 2.547, 8.033], [8.534, 5.902, 12.997], [0.67, 0.401, 13.477], [8.8, 9.253, 15.393], [4.691, 8.657, 13.257], [0.452, 0.403, 5.905], [0.337, 4.939, 12.801], [10.4, 6.648, 6.462], [6.131, 1.59, 6.586], [0.857, 4.832, 10.179], [6.704, 6.448, 15.022], [1.228, 3.154, 5.51], [1.527, 4.834, 11.729], [7.602, 1.926, 7.145], [0.953, 1.858, 6.471], [0.139, 7.239, 10.772], [5.069, 4.354, 5.954], [8.827, 5.768, 9.898], [5.658, 8.929, 10.792], [6.942, 0.627, 10.461], [2.431, 1.623, 7.081], [10.278, 2.245, 7.525], [1.758, 10.429, 12.362], [8.118, 1.615, 10.934], [3.51, 1.493, 8.273], [5.62, 2.829, 5.634], [5.017, 1.381, 7.739], [7.679, 6.927, 13.914], [9.65, 0.835, 13.369], [8.871, 6.285, 5.975], [5.21, 5.092, 10.812], [1.241, 0.153, 10.827], [7.275, 6.494, 6.316], [9.332, 2.35, 13.908], [1.692, 7.682, 11.294], [2.263, 4.556, 7.571], [8.531, 4.134, 7.901], [9.182, 0.746, 11.832], [10.399, 9.663, 6.838], [6.222, 5.468, 5.562], [3.064, 0.186, 9.082], [1.726, 8.775, 12.483], [7.186, 9.444, 6.897], [5.908, 1.274, 17.943], [3.971, 10.157, 23.68], [4.061, 1.24, 19.962], [9.329, 7.525, 19.509], [9.208, 2.51, 21.679], [7.468, 7.717, 23.635], [7.473, 10.16, 23.683], [5.719, 3.758, 23.263], [5.39, 2.851, 19.388], [7.47, 1.1, 22.158], [7.494, 9.254, 16.394], [7.494, 1.103, 20.023], [3.969, 2.464, 23.63], [3.939, 0.299, 17.844], [3.974, 6.344, 22.157], [9.22, 10.48, 21.869], [1.388, 7.105, 15.11], [3.968, 4.907, 23.688], [7.574, 8.8, 19.489], [2.214, 2.504, 21.678], [0.474, 4.904, 23.693], [9.216, 7.758, 21.677], [5.722, 10.481, 21.866], [3.984, 3.49, 14.844], [5.929, 3.9, 17.566], [7.416, 2.56, 15.628], [0.291, 0.004, 17.707], [7.414, 6.375, 20.056], [8.963, 6.396, 17.94], [5.723, 9.009, 23.255], [5.716, 2.508, 21.675], [3.945, 2.76, 13.027], [7.469, 4.909, 23.692], [8.964, 2.369, 19.556], [2.359, 3.525, 12.029], [0.464, 2.462, 23.633], [9.218, 3.759, 23.267], [5.738, 7.666, 19.562], [5.722, 5.228, 21.873], [7.332, 3.7, 19.734], [7.47, 6.347, 22.163], [4.027, 6.642, 20.023], [4.349, 0.538, 15.937], [2.224, 9.006, 23.256], [0.474, 6.341, 22.16], [7.253, 10.332, 18.313], [8.953, 7.795, 14.608], [2.23, 7.753, 21.671], [7.463, 2.466, 23.636], [3.978, 7.715, 23.628], [9.222, 5.232, 21.88], [2.306, 5.55, 19.515], [3.97, 1.095, 22.155], [7.416, 5.194, 18.32], [0.529, 6.431, 20.055], [10.343, 9.081, 18.91], [2.473, 6.323, 17.646], [0.479, 7.712, 23.627], [8.954, 0.909, 17.984], [2.222, 5.226, 21.87], [9.221, 9.011, 23.26], [0.325, 1.555, 19.965], [8.911, 3.591, 17.748], [0.472, 10.153, 23.686], [5.126, 2.569, 16.171], [2.253, 2.408, 19.503], [1.255, 3.982, 18.943], [2.218, 10.478, 21.867], [0.469, 1.094, 22.16], [2.22, 3.758, 23.263], [0.066, 1.929, 16.275], [5.723, 7.757, 21.671], [4.159, 7.703, 15.777], [5.239, 9.261, 18.364], [3.803, 2.451, 17.735], [6.04, 6.625, 17.905], [7.149, 7.941, 12.731], [7.732, 2.828, 11.929], [9.116, 4.031, 12.727], [10.376, 6.143, 14.325], [5.455, 1.568, 13.782], [7.256, 2.006, 13.712], [9.202, 3.016, 16.028], [2.277, 9.196, 17.117], [6.052, 7.692, 16.308], [2.529, 7.577, 16.378], [3.74, 3.964, 19.835], [8.602, 7.288, 11.359], [9.652, 4.569, 15.32], [10.199, 9.536, 16.077], [4.476, 10.378, 14.042], [2.024, 0.811, 18.247]]}, "structure_after_r2SCAN": {"cell_angstrom": [10.5, 10.5, 29.0], "elements": "O O O O O O Si O O O O Si O Si O O O O O O Si Si O O O Si O O Si Si O O Si O O O Si Si O O O Si O Si O Si O O O O O Si Si Si O O Si Si O Si O Si O Si O O O Si O O O Si O O O Hf O O O Hf Hf Hf O O O Hf Hf O O O O O O O O O O O Hf O O Hf O Hf O Hf O O Hf Hf O O Hf O O Hf Hf Hf O O O O O Hf Hf Hf O O O O O O Hf O O O Hf Hf O O Hf Hf O O O O O O O O Mg Mg O Mg W O Mg W O Mg O O Mg O", "tags": "10001101011011010100010001101011110100110100101110011000110110110010001012112222121121221212222111111221211221212112211222212111121221121112221211111111111111111111", "positions_angstrom": [[5.354, 6.398, 11.583], [0.661, 9.747, 8.283], [6.392, 0.08, 6.018], [7.056, 6.276, 7.908], [8.376, 10.181, 14.167], [6.519, 4.658, 9.856], [3.548, 4.322, 8.53], [2.916, 0.646, 12.746], [1.014, 5.761, 5.66], [2.248, 8.355, 9.954], [2.241, 6.221, 11.78], [2.032, 4.522, 5.959], [8.243, 8.779, 10.353], [6.889, 9.504, 10.015], [0.21, 8.219, 6.165], [8.77, 2.139, 9.58], [8.786, 9.761, 7.008], [3.907, 5.259, 9.782], [6.623, 9.384, 8.432], [3.448, 2.837, 9.177], [7.683, 5.137, 8.839], [5.502, 7.944, 12.08], [4.848, 4.446, 7.561], [6.923, 8.059, 6.083], [3.56, 4.6, 5.307], [10.395, 6.033, 9.611], [4.98, 3.81, 11.836], [0.083, 6.417, 8.072], [1.749, 9.848, 9.481], [8.781, 2.547, 8.033], [8.422, 5.787, 12.904], [0.468, 0.277, 13.454], [8.497, 9.039, 15.368], [4.561, 8.534, 13.187], [0.452, 0.403, 5.905], [0.238, 4.819, 12.77], [10.4, 6.648, 6.462], [6.131, 1.59, 6.586], [0.782, 4.803, 10.141], [6.442, 6.152, 14.817], [1.228, 3.154, 5.51], [1.425, 4.772, 11.694], [7.602, 1.926, 7.145], [0.953, 1.858, 6.471], [0.101, 7.23, 10.75], [5.069, 4.354, 5.954], [8.794, 5.79, 9.883], [5.59, 8.859, 10.755], [6.828, 0.604, 10.431], [2.431, 1.623, 7.081], [10.278, 2.245, 7.525], [1.573, 10.358, 12.344], [8.022, 1.573, 10.897], [3.51, 1.493, 8.273], [5.62, 2.829, 5.634], [5.017, 1.381, 7.739], [7.492, 6.735, 13.833], [9.424, 0.65, 13.362], [8.871, 6.285, 5.975], [5.192, 5.008, 10.795], [1.131, 0.094, 10.792], [7.275, 6.494, 6.316], [9.077, 2.15, 13.915], [1.652, 7.633, 11.286], [2.263, 4.556, 7.571], [8.531, 4.134, 7.901], [9.035, 0.663, 11.8], [10.399, 9.663, 6.838], [6.222, 5.468, 5.562], [3.064, 0.186, 9.082], [1.625, 8.717, 12.476], [7.186, 9.444, 6.897], [5.467, 1.024, 17.828], [3.458, 9.791, 23.542], [3.581, 0.925, 19.82], [8.848, 7.242, 19.388], [8.694, 2.145, 21.541], [6.954, 7.351, 23.497], [6.96, 9.794, 23.545], [5.205, 3.392, 23.125], [4.904, 2.547, 19.29], [6.956, 0.734, 22.02], [7.116, 9.011, 16.268], [6.988, 0.778, 19.909], [3.455, 2.098, 23.492], [3.493, 0.029, 17.692], [3.46, 5.978, 22.019], [8.707, 10.114, 21.731], [1.08, 7.019, 14.959], [3.454, 4.542, 23.55], [7.1, 8.484, 19.354], [1.7, 2.138, 21.539], [-0.04, 4.538, 23.554], [8.702, 7.392, 21.539], [5.209, 10.115, 21.727], [3.686, 3.325, 14.729], [5.474, 3.645, 17.475], [7.102, 2.405, 15.558], [-0.216, -0.168, 17.808], [6.906, 6.054, 19.928], [8.446, 6.178, 17.787], [5.209, 8.644, 23.117], [5.203, 2.142, 21.536], [3.786, 2.646, 12.918], [6.955, 4.543, 23.554], [8.425, 2.088, 19.445], [2.246, 3.442, 11.9], [-0.05, 2.096, 23.495], [8.704, 3.393, 23.129], [5.245, 7.366, 19.418], [5.208, 4.863, 21.735], [6.837, 3.397, 19.634], [6.957, 5.982, 22.024], [3.54, 6.321, 19.873], [3.997, 0.322, 15.798], [1.71, 8.64, 23.117], [-0.039, 5.976, 22.022], [6.758, 10.033, 18.199], [8.704, 7.562, 14.646], [1.716, 7.387, 21.532], [6.949, 2.1, 23.497], [3.464, 7.349, 23.49], [8.708, 4.866, 21.742], [1.808, 5.258, 19.368], [3.456, 0.729, 22.017], [6.942, 4.928, 18.208], [0.012, 6.084, 19.916], [9.909, 8.8, 18.898], [2.022, 6.016, 17.498], [-0.035, 7.346, 23.489], [8.416, 0.691, 17.861], [1.708, 4.86, 21.732], [8.708, 8.645, 23.122], [-0.192, 1.2, 19.755], [8.506, 3.412, 17.699], [-0.042, 9.787, 23.548], [4.747, 2.33, 16.078], [1.79, 2.121, 19.364], [0.781, 3.677, 18.796], [1.705, 10.112, 21.728], [-0.044, 0.728, 22.022], [1.706, 3.392, 23.125], [-0.307, 1.736, 16.302], [5.209, 7.391, 21.532], [3.854, 7.319, 15.62], [4.789, 9.018, 18.292], [3.357, 2.186, 17.6], [5.587, 6.367, 17.746], [7.051, 7.862, 12.716], [7.629, 2.79, 11.879], [9.028, 3.892, 12.777], [10.131, 5.966, 14.292], [5.252, 1.437, 13.706], [7.017, 1.984, 13.612], [8.871, 2.846, 15.995], [2.069, 8.904, 17.026], [5.741, 7.362, 16.108], [2.237, 7.302, 16.265], [3.248, 3.654, 19.731], [8.55, 7.255, 11.367], [9.354, 4.37, 15.211], [9.836, 9.346, 16.146], [4.277, 10.245, 13.942], [1.592, 0.535, 18.109]]}, "run_times": ["melt and quench of 2 cells with the learned potential PET-MAD, 64 runs (164 atoms): 1,999 to 5,488 s each on 4 vCPUs (AMD EPYC, Intel Xeon).", "r²SCAN relaxation, 128 runs (164 atoms): 104 to 896 s each on 16 vCPUs (AMD EPYC, Intel Xeon).", "HSE06 single point, 4 runs (164 atoms): 408 to 715 s each on 16 vCPUs (AMD EPYC, Intel Xeon)."]}